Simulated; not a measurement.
{"formula": "MgSnP2O7", "space_group": "P-1", "property": "spin–orbit splittings at the band edges", "method": {"name": "r²SCAN with spin–orbit coupling", "program": "dft", "known_error": "In our tests on 11 semiconductors with no atom heavier than tellurium, r²SCAN's split-off energies were typically 5% under the measured ones (in Carrier and Wei, arXiv:cond-mat/0403409), while its gaps are usually too narrow, and its spin splittings have had only one test against measurement (Sakano et al., arXiv:1205.3005)."}, "notes": ["The bands, and so the gap, were made self-consistent with spin–orbit coupling, with no atom moved.", "The crystal has an inversion, which with time reversal keeps every level twofold, so no band's spins are split.", "Coordinates of k are in the reciprocal axes of the conventional cell.", "The remaining notes are on the crystal's structure and ground state.", "The gap in r²SCAN is typically 20 to 30% too narrow, by our tests."], "caution": "The crystal's structure or ground state is in some doubt; see the notes after the results.", "values": {"r²SCAN_gap_without_the_coupling_eV": 3.82, "r²SCAN_gap_with_the_coupling_eV": 3.79, "valence_top_at": "zone-boundary point k = (0.5, 0, 0)", "conduction_bottom_at": "near k = (0.46, 0.37, −0.08)", "valence_spin_splitting_meV": 0, "valence_spin_splitting_coefficient_α_eV_Å": 0, "conduction_spin_splitting_meV": 0, "conduction_spin_splitting_coefficient_α_eV_Å": 0}, "structure": {"cell": {"a": 6.599, "b": 6.617, "c": 6.854, "alpha": 83.24, "beta": 87.95, "gamma": 65.54}, "sites": [["Mg", "2i", 0.1779, 0.3839, 0.1766], ["Sn", "2i", 0.3912, 0.7449, 0.3476], ["P", "2i", 0.1637, 0.1747, 0.635], ["P", "2i", 0.2616, 0.7558, 0.8855], ["O", "2i", 0.0621, 0.6371, 0.3425], ["O", "2i", 0.1221, 0.6182, 0.9149], ["O", "2i", 0.136, 0.9456, 0.7075], ["O", "2i", 0.2354, 0.1528, 0.4208], ["O", "2i", 0.2574, 0.8765, 0.0618], ["O", "2i", 0.3373, 0.1798, 0.7713], ["O", "2i", 0.5011, 0.3748, 0.1825]], "relaxed_in": "r²SCAN", "starting_structure": "a calculated one from the Alexandria database"}, "ground_state": {"method": "r²SCAN", "program": "dft", "energy_above_hull_meV_per_atom": 53, "magnetic_order": "none"}, "notes_on_the_results": {"notes": ["Without the coupling, neither edge is a threefold level that lies clear of the other bands, so no split-off energy is given.", "The remaining notes are on the crystal's structure and ground state.", "Another structure of this formula, one from the Materials Project in space group P2_1/c, lies 17 meV per atom below the crystal."]}, "run_times": {"this_property": ["r²SCAN+SOC single point with band energies (22 atoms, 48 k-points, with a search for the band edges over many further k-points): 53 s on 16 vCPUs (Intel Xeon)."]}}